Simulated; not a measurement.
{"formula": "MoRh2Pt", "space_group": "Amm2", "property": "Bader charges", "method": {"name": "r²SCAN, with Bader's analysis of the density", "program": "our DFT code", "known_error": "In our tests on over 100 crystals, our DFT code's and VASP's mean charges of an element differed by 0.01 e in the median, and by about 0.3 e at most, in perchlorates, where our DFT code's match a calculation with all the electrons."}, "notes": ["Sites are numbered by element in the order of the structure's list, and are given only where an element's atoms differ by 0.05 e or more.", "A Bader charge is not an oxidation state: in a salt it's usually smaller, and in an alloy it also counts how the atoms share the space.", "Our own script averages the atoms' charges, and gives any maximum of the density on a bond between two like atoms of a non-metal or metalloid to those atoms.", "Electrons between the atoms, as in an electride, count as an atom's unless the density has a maximum there.", "The values leave out spin–orbit coupling."], "values": {"mean_charges_e": {"Mo": 1.11, "Rh": -0.25, "Pt": -0.6}, "charges_of_unlike_sites_e": {"Rh1": -0.23, "Rh2": -0.23, "Rh3": -0.28}, "mean_basin_volumes_Å3": {"Mo": 12.4, "Rh": 14.4, "Pt": 16.4}}, "structure": {"cell": {"a": 4.39, "b": 5.489, "c": 9.567}, "sites": [["Mo", "2a", 0, 0, 0], ["Mo", "2b", 0.5, 0, 0.3394], ["Rh", "2a", 0, 0, 0.5008], ["Rh", "2b", 0.5, 0, 0.8382], ["Rh", "4d", 0, 0.25, 0.2566], ["Pt", "4e", 0.5, 0.2481, 0.0888]], "relaxed_in": "r²SCAN", "starting_structure": "a calculated one from the Open Quantum Materials Database"}, "ground_state": {"method": "r²SCAN", "program": "our DFT code", "energy_above_hull_meV_per_atom": 29, "magnetic_order": "none"}, "run_times": {"this_property": ["Our DFT code, r²SCAN single point with Bader charges (8 atoms, 768 k-points): 83 s on 4 vCPUs (Intel Xeon)."]}}